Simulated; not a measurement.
{"formula": "BaPt2SnBi", "space_group": "P2_1/m", "property": "Bader charges", "method": {"name": "r²SCAN+rVV10, with Bader's analysis of the density", "program": "our DFT code", "known_error": "In our tests on over 100 crystals, our DFT code's and VASP's mean charges of an element differed by 0.01 e in the median, and by about 0.3 e at most, in perchlorates, where our DFT code's match a calculation with all the electrons."}, "notes": ["Sites are numbered by element in the order of the structure's list, and are given only where an element's atoms differ by 0.05 e or more.", "A Bader charge is not an oxidation state: in a salt it's usually smaller, and in an alloy it also counts how the atoms share the space.", "Our own script averages the atoms' charges, and gives any maximum of the density on a bond between two like atoms of a non-metal or metalloid to those atoms.", "Electrons between the atoms, as in an electride, count as an atom's unless the density has a maximum there.", "The values leave out spin–orbit coupling."], "structure": {"cell": {"a": 4.844, "b": 4.77, "c": 10.774, "beta": 91.86}, "sites": [["Ba", "2e", 0.235, 0.25, 0.2476], ["Pt", "2e", 0.2591, 0.25, 0.6145], ["Pt", "2e", 0.821, 0.25, 0.0047], ["Sn", "2e", 0.7514, 0.25, 0.5005], ["Bi", "2e", 0.3035, 0.25, 0.8761]], "relaxed_in": "r²SCAN+rVV10", "starting_structure": "a calculated one from the Open Quantum Materials Database"}, "values": {"mean_charges_e": {"Ba": 1.3, "Pt": -1.07, "Sn": 0.52, "Bi": 0.33}, "charges_of_unlike_sites_e": {"Pt1": -1.31, "Pt2": -0.84}, "mean_basin_volumes_Å3": {"Ba": 25.7, "Pt": 26.1, "Sn": 21.4, "Bi": 25.2}}, "ground_state": {"method": "r²SCAN+rVV10", "program": "our DFT code", "energy_above_hull_meV_per_atom": 11, "magnetic_order": "none"}, "notes_on_the_results": {"notes": ["The remaining notes are on the crystal's structure and ground state.", "The crystal lies 11 meV per atom above another structure of this formula, one from OQMD in space group P2_1/m too but with its atoms arranged differently."]}, "run_times": {"this_property": ["Our DFT code, r²SCAN+rVV10 single point with Bader charges (10 atoms, 360 k-points): 16 s on 16 vCPUs (AMD EPYC)."]}}